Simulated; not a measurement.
{"formula": "YbS", "space_group": "Fm-3m", "property": "the optical frequencies, with the atoms that move in each", "method": {"name": "lattice dynamics at Γ, starting from the crystal as relaxed in HSE06+D3", "program": "our DFT code", "run_in": "HSE06+D3", "as_run": ["Our DFT code calculated the vibrations at Γ by perturbation theory in HSE06+D3, for the relaxed crystal."], "in_general": "The harmonic frequencies at the zone centre of the primitive cell are calculated in the ground state's own method and magnetic order, for a metal or an insulator. They leave out the longitudinal shift, anharmonicity and the rest of the zone, so they can't show that a crystal is stable. Against 15 or more crystals' measurements, r²SCAN's and HSE06's highest frequency was typically 2 or 3% off, more if soft. Our DFT code gives the force constants, or VASP the forces on displaced atoms, from which our own scripts take them. The scripts impose the crystal's symmetry and the acoustic sum rule, and find the modes."}, "notes": ["Our DFT code calculated the vibrations at Γ by perturbation theory in HSE06+D3, for the relaxed crystal."], "values": {"lowest_optical_vibration_at_Γ_in_cm⁻¹": 209, "highest_vibration_at_Γ_without_the_longitudinal_shift_in_cm⁻¹": 209}, "structure": {"cell": {"a": 5.593}, "sites": [["Yb", "4a", 0, 0, 0], ["S", "4b", 0.5, 0.5, 0.5]], "relaxed_in": "HSE06+D3", "starting_structure": "a measured one from the Crystallography Open Database"}, "notes_on_the_results": {"notes": ["Optical vibrations at Γ in cm⁻¹: 209 (×3). Its kinetic energy is 84% S and 16% Yb.", "Each element's frequency in cm⁻¹, if one of its atoms moved in every primitive cell, all in step, with the other atoms held, as a root mean square over sites and directions: Yb 83 and S 192. That leaves out the forces between an atom and its own copies, the nearest 4.0 Å away, so an atom that moved alone could be far faster. The root mean square of all the frequencies at Γ, with the three acoustic ones as zero, is 148 cm⁻¹."]}, "run_times": {"this_calculation": ["Our DFT code, HSE06+D3 DFPT Γ-point phonons with their ground state (2 atoms, 1,024 k-points): 3.9 min on 16 vCPUs (Intel Xeon)."]}}